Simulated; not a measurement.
{"property": "core-level binding energies and their shifts (XPS)", "surface": "bare Rh(111)", "species": "PCl3 (phosphorus trichloride), adsorbed whole. Its P is bonded to 1 Rh of the surface; 1 of its Cl is bonded to 1 Rh of the surface.", "structure_from": "r²SCAN+rVV10 in our DFT code relaxed it, after a search with a learned potential. It's the lowest structure found in which the adsorbate stays whole, but the search also met a lower product of a reaction. In that functional it lies at -2.37 eV from the clean slab and the free adsorbate.", "series": ["Core levels after adsorption of the compounds MCl3 on bare Rh(111), changing the central atom M", "Core levels after adsorption of PCl3 on the close-packed faces of bare metals, changing the metal"], "slab": "The slab was cut from the bulk crystal, with 4 atomic layers. The lowest 2 are held at the bulk's places. Here its cell has 64 Rh, P and 3 Cl in all, on 0.99 nm², which makes 1.01 of the added species per nm².", "definition": "A binding energy is the energy that takes one electron out of that atom's core shell, with the other electrons relaxed and the nuclei held, as in the main line of an X-ray photoelectron spectrum (XPS). It counts from the Fermi level. For a shift from a gas, the clean face's work function is added. A shift is this line less the other, so that a positive one is a higher binding energy. Its initial-state part is the change in the depth of the shell's Kohn–Sham level without a hole, and its final-state part is the rest, which is negative where the hole is better screened. Satellites, multiplets and vibrations are left out.", "method": "Plane-wave PAW DFT in VASP 6.6.1, in r²SCAN, RPBE and PBEsol, all on that one structure, with a cutoff of 450 eV, real-space projectors, Gaussian smearing of 0.15 eV, a Γ-centred 3×3 mesh, and the Coulomb kernel cut off across the vacuum. The PAW files are Rh, P_GW and Cl_GW. Each energy is the difference of two self-consistent total energies, with and without the hole (ΔSCF). The hole is spherical and has no spin, and the rest of the core is frozen. The runs have no spin. The electron goes to the Fermi level. Our own classical correction, for a charge and its mirror image with the calculated dipole, takes out the repulsion of the hole's periodic images. Charges are Bader's, from critic2, and count the hole's own. They're only a rough guide to a shift, since a hole makes its atom's basin swell, and the border between two atoms of one element moves easily. So a species' gain of Bader electrons overstates what the hole draws from the slab, most of all where its atom is bonded to the surface. A bond here is a distance within about 0.4 Å of the sum of two covalent radii.", "scale": "The calculation gives only differences, so each functional is made to match one measured line of each element, which no shift depends on: P 2p3/2 at 137.04 eV in PH3 gas (our estimate from the 136.87 eV of Perry et al., 1974, on a later calibration); Cl 2p3/2 at 207.39 eV in HCl gas (as given by Beach, 1985); Rh 3d5/2 at 307.2 eV from the Fermi level in rhodium (as given by the X-Ray Data Booklet).", "known_errors": "Our lab check was on faces of metals, clean and with atoms or small molecules. r²SCAN missed 19 measured shifts of the substrate's own top atoms by 0.07 eV on average, or 20% of their mean size (RPBE by 0.06 eV and PBEsol by 0.06 eV), and by 0.1 at most, and had the right sign in 15 of the 15 of 0.2 eV or more. It missed 34 binding energies by 0.20 eV on average, or 0.05% (RPBE by 0.26 eV and PBEsol by 0.27 eV), and by 0.7 at most. In a change of those from one species or surface to another it missed by 0.29 eV, or 23% of the changes' mean size. That met our own marks. It had no case like this one, with such a species on this sort of substrate, so these values' errors may be larger. On the molecules by which we chose the PAW files, r²SCAN's shifts differed on average from those of all-electron PySCF, whose whole core relaxes, by 0.25 eV for P (7%; 6 molecules; 0.10 eV in the final-state part alone) and 0.09 eV for Cl (3%; 7 molecules; 0.03 eV in the final-state part alone). No all-electron calculation has tested the frozen core of Rh. In tests on Al, Cu or Ru, a line moved by 0.02 eV on average and 0.07 at most with the holes twice as far apart, at the same coverage (6 holes, in PBEsol); by 0.01 eV on average and 0.02 at most with a finer k-mesh (6 holes, in PBEsol); by 0.04 eV on average and 0.14 at most with a cutoff of 600 eV and exact projectors (6 holes, in r²SCAN). At the top of a tall species the holes' distance moved one by 0.11 eV. No thicker slab of a metal was tested. No shift of a surface species from a free molecule was checked against measurements, and such a one also has the error of the face's vacuum level. The lines are for this coverage, and include the field of the species in the other cells. In three PBEsol tests outside metals, a quarter of the coverage moved a line by 0.14 to 0.37 eV, or 14 to 27% of the species' change to the vacuum level. A line also depends on its structure: bonds 0.02 Å shorter moved one molecule's Hf 4f by 0.22 eV.", "substrate": {"about": "Its own lines are of a hole in a supercell of 64 atoms of the bulk crystal, at the slab's calculated lattice. The scales' crystals have lattices of their own, so even a pure metal's line can differ a little from the one that sets its scale.", "binding_energy_eV": {"Rh 3d5/2": {"r²SCAN": 307.22, "RPBE": 307.22, "PBEsol": 307.22}}, "clean_face's_work_function_eV": {"r²SCAN": 5.14, "RPBE": 4.97, "PBEsol": 5.29}, "work_function_with_the_species_in_r²SCAN_eV": 4.84}, "lines": [{"line": "P 2p3/2", "atom": "P1", "which_is": "P in PCl3, bonded to 3 Cl, and to Rh of the surface", "atoms_like_it_with_itself": 1, "bond_lengths_ang": {"Cl": [2.05, 2.05, 2.16], "surface Rh": [2.1]}, "height_over_the_clean_face's_outermost_heavy_atom_ang": 2.2, "binding_energy_eV": {"r²SCAN": 131.99, "RPBE": 131.84, "PBEsol": 131.87}, "shifts": [{"from": "free PCl3's P bonded to 3 Cl", "eV": {"r²SCAN": -2.74, "RPBE": -2.82, "PBEsol": -2.57}, "initial-state_part_in_r²SCAN_eV": 0.86, "final-state_part_in_r²SCAN_eV": -3.6}], "in_r²SCAN": {"bader_charge_without_and_with_the_hole_e": [1.54, 0.65], "species'_gain_of_bader_electrons_with_the_hole": 1.16, "correction_for_the_hole's_images_already_included_eV": 0.0}}, {"line": "Cl 2p3/2", "atom": "Cl2", "which_is": "Cl in PCl3, bonded to P, and to Rh of the surface", "atoms_like_it_with_itself": 1, "bond_lengths_ang": {"P": [2.16], "surface Rh": [2.49]}, "height_over_the_clean_face's_outermost_heavy_atom_ang": 2.6, "binding_energy_eV": {"r²SCAN": 199.15, "RPBE": 199.11, "PBEsol": 199.11}, "shifts": [{"from": "free PCl3's Cl bonded to P", "eV": {"r²SCAN": -2.11, "RPBE": -2.22, "PBEsol": -1.98}, "initial-state_part_in_r²SCAN_eV": 0.91, "final-state_part_in_r²SCAN_eV": -3.02}], "in_r²SCAN": {"bader_charge_without_and_with_the_hole_e": [-0.44, 0.01], "species'_gain_of_bader_electrons_with_the_hole": 0.74, "correction_for_the_hole's_images_already_included_eV": -0.01}}, {"line": "Cl 2p3/2", "atom": "Cl3", "which_is": "Cl in PCl3, bonded to P", "atoms_like_it_with_itself": 2, "bond_lengths_ang": {"P": [2.05]}, "height_over_the_clean_face's_outermost_heavy_atom_ang": 3.4, "binding_energy_eV": {"r²SCAN": 199.21, "RPBE": 199.13, "PBEsol": 199.11}, "shifts": [{"from": "free PCl3's Cl bonded to P", "eV": {"r²SCAN": -2.05, "RPBE": -2.2, "PBEsol": -1.98}, "initial-state_part_in_r²SCAN_eV": 0.57, "final-state_part_in_r²SCAN_eV": -2.62}], "in_r²SCAN": {"bader_charge_without_and_with_the_hole_e": [-0.53, 0.02], "species'_gain_of_bader_electrons_with_the_hole": 0.75, "correction_for_the_hole's_images_already_included_eV": -0.02}}, {"line": "Rh 3d5/2", "atom": "Rh4", "which_is": "surface Rh bonded to 9 Rh, and to Cl of the species", "atoms_like_it_with_itself": 1, "bond_lengths_ang": {"Rh": "2.66 to 2.73", "species Cl": [2.49]}, "height_over_the_clean_face's_outermost_heavy_atom_ang": 0.1, "binding_energy_eV": {"r²SCAN": 306.92, "RPBE": 306.91, "PBEsol": 306.92}, "shifts": [{"from": "the substrate's own line", "eV": {"r²SCAN": -0.3, "RPBE": -0.31, "PBEsol": -0.3}, "initial-state_part_in_r²SCAN_eV": -0.37, "final-state_part_in_r²SCAN_eV": 0.07}], "in_r²SCAN": {"bader_charge_without_and_with_the_hole_e": [0.06, -0.06], "correction_for_the_hole's_images_already_included_eV": 0.0}}, {"line": "Rh 3d5/2", "atom": "Rh5", "which_is": "surface Rh bonded to 9 Rh, and to P of the species", "atoms_like_it_with_itself": 1, "bond_lengths_ang": {"Rh": "2.68 to 2.76", "species P": [2.1]}, "height_over_the_clean_face's_outermost_heavy_atom_ang": 0.1, "binding_energy_eV": {"r²SCAN": 307.5, "RPBE": 307.43, "PBEsol": 307.39}, "shifts": [{"from": "the substrate's own line", "eV": {"r²SCAN": 0.29, "RPBE": 0.21, "PBEsol": 0.17}, "initial-state_part_in_r²SCAN_eV": -0.04, "final-state_part_in_r²SCAN_eV": 0.33}], "in_r²SCAN": {"bader_charge_without_and_with_the_hole_e": [-0.18, -0.27], "correction_for_the_hole's_images_already_included_eV": 0.0}}], "agreement_of_the_functionals": {"shifts_whose_sign_they_agree_on": 5, "shifts_whose_sign_they_disagree_on": 0, "their_mean_span": "0.17 eV, or 11% of the shifts' mean size"}, "clean_face's_top_atoms'_binding_energies_in_r²SCAN_eV": ["Rh bonded to 9 Rh, 0.0 Å deep: 306.79", "Rh bonded to 12 Rh, 2.2 Å deep: 307.41"], "structure": {"about": "In Å, with z along the outward normal. The atoms with lines are numbered, and the rest of the species and the slab's nearest atoms follow.", "cell_ang": [[10.714, 0.0, 0.0], [-5.357, 9.279, 0.0], [0.0, 0.0, 20.0]], "atoms": ["P1 0.00 0.00 0.00", "Cl2 -2.14 0.02 0.34", "Cl3 0.50 -1.58 1.21", "Rh4 -2.38 -0.01 -2.14", "Rh5 0.35 -0.01 -2.07", "Cl 0.53 1.56 1.21", "Rh -5.04 -0.01 -2.22", "Rh -3.68 0.76 -4.35", "Rh -3.70 -2.34 -2.22", "Rh 3.03 0.00 -2.21", "Rh -2.34 -1.54 -4.35", "Rh -3.70 2.33 -2.22", "Rh 1.68 -2.35 -2.21", "Rh 1.68 2.33 -2.22", "Rh -1.01 0.77 -4.36", "Rh -1.01 -2.36 -2.22", "Rh -1.02 2.35 -2.22", "Rh 1.66 0.76 -4.35", "Rh 0.33 -1.54 -4.36"]}, "run_times": ["the ground state of a slab in VASP, in PBEsol and then RPBE and then r²SCAN (68 atoms): 1,852 s on 16 vCPUs (AMD EPYC).", "a core hole of a slab in VASP, in PBEsol and then RPBE and then r²SCAN, 5 runs (68 atoms): 1,451 to 3,709 s each on 16 vCPUs (AMD EPYC)."]}